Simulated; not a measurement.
{"layers_of": "EtCp", "formula": "C7H9", "series": "Only the coverage changes.", "abbreviations": {"EtCp": "ethylcyclopentadienyl, C7H9"}, "face": "Rh(100)", "about": "Part of a network of reactions for the thermal atomic layer deposition of Rh on itself. The slab was cut from the crystal at rev-vdW-DF2's lattice (a = 3.811 Å), and is 7.6 Å thick, with its lowest 60% of atoms held. In rev-vdW-DF2 its surface energy is 14% above that of the lowest face that was tried, (111). In rev-vdW-DF2's tests of this slab with Cl, CO and an adatom, a finer k-mesh than the energies' moved an energy of adsorption by up to 0.01 eV (0.6%), a wider cell (where the site was the same) by 0.007 eV (0.4%), and more held layers by 0.02 eV (1.1%), where the percentages are of those energies' mean size.", "method": "Plane-wave PAW DFT in our DFT code. rev-vdW-DF2 made the structures and vibrations, from starts that learned potentials proposed, and r²SCAN+rVV10, optB88-vdW and RPBE are single points on those structures. optB88-vdW is close kin to rev-vdW-DF2, so their agreement shows little. RPBE has no dispersion, so it binds large fragments too weakly, to the slab and to each other. A star marks what is adsorbed. Energies are electronic, with no zero-point energy unless they say so. PET-MAD ran with D3 dispersion. The slab is Rh80, with its lowest 48 atoms held, in a cell of 1.16 nm² by 27.5 Å, with a dipole correction. Its k-mesh is 2×2 shifted for structures and 3×3 for energies, which are extrapolated from a Gaussian smearing of 0.2 eV. Each energy had a search for lower electronic states. rev-vdW-DF2's also tested for a magnet, and the other methods have spin only where it found one. Each layer is the lowest that was found with every copy whole and touching the slab, and with no atom of the slab over about 1.8 Å from its site. It has to repeat with the cell, so an order that doesn't fit is missed. Copies may not come within bonding distance, of about 1.25 single bonds, except by metal, Si or B atoms, or as bare P. Nothing here tests a layer against breaking up, or against a compound of the film. The cell holds only a few copies, and some counts can't pack evenly in it. So where the binding jumps, and by how much, depends on the cell as well as on the ligand. ", "known_errors": ["Against 9 binding energies of H, O and small molecules on Ru, Rh and Ir, derived from measurements, the mean absolute error was 0.33 eV (29% of the mean size) in rev-vdW-DF2, 0.49 (43%) in r²SCAN+rVV10, 0.33 (29%) in optB88-vdW and 0.29 (25%) in RPBE. In rev-vdW-DF2, all of them were too strong. RPBE's error is mostly that of NH₃ and two alkanes, which it binds too weakly or not at all. In rev-vdW-DF2, 7 differences between them of over 0.2 eV (0.61 on average) were 25% off, and 100% had the right sign. So rev-vdW-DF2 missed our pass mark (0.2 eV and 25%, with differences under 50% off and 85% right in sign). Trends between faces are barely tested. No measured case had a halogen, a precursor or a large ligand, or was on Mo or a compound.", "Against the 7 densest layers seen in vacuum on Ru and Rh, the mean absolute error was 0.10 of a layer (17% of the mean size) in rev-vdW-DF2, 0.14 (23%) in r²SCAN+rVV10, 0.10 (17%) in optB88-vdW and 0.08 (14%) in RPBE. Ours end where one more molecule binds by under 30 kT, partly at assumed temperatures, and Cl's and Br's were 56% and 31% too dense in rev-vdW-DF2, though slow sticking may limit the measured ones. Against 2 measured falls of binding with coverage on Ru, the mean absolute error was 0.18 eV (41% of the mean size) in rev-vdW-DF2, 0.15 (34%) in r²SCAN+rVV10, 0.18 (40%) in optB88-vdW and 0.07 (16%) in RPBE. So rev-vdW-DF2 met our pass mark (20% in the layers, and 0.2 eV and 50% in the falls). No measured case was of a large ligand, or on Mo or a compound.", "For 42 random fragments and faces, a search twice as long from another seed differed by 0.010 eV a copy on average over 216 counts (4% of their mean change with coverage), and 0.24 at worst, where no atom of the slab had moved by over 0.8 Å. Where one had, it was 0.037 eV a copy on average over 69 counts (11% of their mean change with coverage), and 0.23 at worst.", "In 54 random cases with no spin in the narrower cells, VASP's r²SCAN+rVV10 gave the changes in a copy's mean energy with coverage within 0.011 eV of this program's on average (2.4% of their mean size), and 0.05 eV at worst."], "search": "At each count the learned potential PET-MAD began 64 to 96 relaxations, of ordered and random arrangements and of changes to the lowest. Another learned potential also ranked the lowest, with short anneals. DFT relaxed up to 5 of each count, and a lower one may exist.", "reaction": "7 CH4(g) → (EtCp)* + 9.5 H2(g)", "how_to_read": "A further copy's energy is the mean for those added since the row before. Structures have z from the clean slab's highest atom, and leave out H. Distances between copies leave out H.", "clean_face_in_rev-vdW-DF2": {"sides_Å": [[10.78, 0.0], [0.0, 10.78]], "repeats_of_its_smallest_cell": 16, "work_function_eV": 5.37, "highest_atoms_Å": "Rh 1.35 1.35 -1.82; Rh 1.35 4.04 -1.82; Rh 1.35 6.74 -1.82; Rh 1.35 9.43 -1.82; Rh 4.04 1.35 -1.82; Rh 4.04 4.04 -1.82; Rh 4.04 6.74 -1.82; Rh 4.04 9.43 -1.82; Rh 6.74 1.35 -1.82; Rh 6.74 4.04 -1.82; Rh 6.74 6.74 -1.82; Rh 6.74 9.43 -1.82; Rh 9.43 1.35 -1.82; Rh 9.43 4.04 -1.82; Rh 9.43 6.74 -1.82; Rh 9.43 9.43 -1.82; Rh 0.00 0.00 0.00; Rh 0.00 2.70 0.00; Rh 0.00 5.39 0.00; Rh 0.00 8.09 0.00; Rh 2.70 0.00 0.00; Rh 2.70 2.70 0.00; Rh 2.70 5.39 0.00; Rh 2.70 8.09 0.00; Rh 5.39 0.00 0.00; Rh 5.39 2.70 0.00; Rh 5.39 5.39 0.00; Rh 5.39 8.09 0.00; Rh 8.09 0.00 0.00; Rh 8.09 2.69 0.00; Rh 8.08 5.39 0.00; Rh 8.09 8.09 0.00"}, "layers": [{"copies": 1, "per_nm²": 0.9, "each_further_copy_eV": {"rev-vdW-DF2": 4.18, "r²SCAN+rVV10": 4.7, "optB88-vdW": 4.24, "RPBE": 6.72, "range": "2.54 eV, 51% of their mean size (0.52 eV without RPBE)", "signs": "agree"}, "in_rev-vdW-DF2": {"copies_by_their_bonds": {"C to 1 Rh (×5)": 1}, "bonds_to_the_slab_Å": {"C–Rh": "2.13 to 2.34"}, "mean_bader_charge_e": -0.16, "work_function_eV": 4.5, "largest_move_of_a_slab_atom_Å": 0.12, "structure_Å": "C 4.57 6.98 4.39; C 4.88 6.86 2.89; C 4.56 8.13 2.14; C 3.17 8.64 2.04; C 3.24 10.12 2.02; C 4.66 10.50 2.06; C 5.44 9.27 2.11"}}, {"copies": 2, "per_nm²": 1.7, "each_further_copy_eV": {"rev-vdW-DF2": 4.27, "r²SCAN+rVV10": 4.78, "optB88-vdW": 4.29, "RPBE": 7.11, "range": "2.84 eV, 56% of their mean size (0.51 eV without RPBE)", "signs": "agree"}, "mean_of_all_copies_eV": {"rev-vdW-DF2": 4.22, "r²SCAN+rVV10": 4.74, "optB88-vdW": 4.27, "RPBE": 6.92}, "in_rev-vdW-DF2": {"copies_by_their_bonds": {"C to 1 Rh (×5)": 2}, "bonds_to_the_slab_Å": {"C–Rh": "2.13 to 2.25"}, "to_the_nearest_other_copy_Å": "4.00", "mean_bader_charge_e": -0.25, "work_function_eV": 4.0, "largest_move_of_a_slab_atom_Å": 0.15, "structure_Å": "C 1.01 11.50 3.35; C 1.34 10.07 2.93; C 2.65 9.88 2.19; C 3.72 10.84 2.14; C 5.01 10.15 2.03; C 4.72 8.70 2.00; C 3.25 8.54 2.04; C 9.77 6.11 3.35; C 9.44 4.68 2.93; C 8.13 4.49 2.19; C 7.06 5.45 2.14; C 5.77 4.76 2.03; C 6.06 3.31 2.00; C 7.53 3.15 2.04"}}, {"copies": 3, "per_nm²": 2.6, "each_further_copy_eV": {"rev-vdW-DF2": 4.84, "r²SCAN+rVV10": 5.4, "optB88-vdW": 4.9, "RPBE": 7.92, "range": "3.08 eV, 53% of their mean size (0.56 eV without RPBE)", "signs": "agree"}, "mean_of_all_copies_eV": {"rev-vdW-DF2": 4.43, "r²SCAN+rVV10": 4.96, "optB88-vdW": 4.48, "RPBE": 7.25}, "in_rev-vdW-DF2": {"copies_by_their_bonds": {"C to 1 Rh (×4); C to 2 Rh": 2, "C to 1 Rh (×5)": 1}, "bonds_to_the_slab_Å": {"C–Rh": "2.11 to 2.51"}, "to_the_nearest_other_copy_Å": "3.17 to 3.57", "mean_bader_charge_e": -0.3, "work_function_eV": 3.77, "largest_move_of_a_slab_atom_Å": 0.13, "structure_Å": "C 2.42 -0.27 4.47; C 2.55 -0.68 3.00; C 1.99 0.38 2.06; C 0.51 0.48 1.99; C 0.14 1.90 2.03; C 1.36 2.67 2.06; C 2.49 1.77 2.06; C 5.69 3.05 4.46; C 5.52 3.40 2.97; C 6.07 2.32 2.06; C 7.55 2.18 2.00; C 7.88 0.74 2.04; C 6.63 0.00 2.07; C 5.54 0.94 2.07; C 12.01 6.49 4.39; C 12.17 6.37 2.87; C 10.85 6.45 2.15; C 10.15 7.74 2.03; C 8.69 7.48 2.00; C 8.51 6.01 2.03; C 9.85 5.41 2.12"}}, {"copies": 4, "per_nm²": 3.4, "each_further_copy_eV": {"rev-vdW-DF2": 6.03, "r²SCAN+rVV10": 6.63, "optB88-vdW": 6.06, "RPBE": 9.48, "range": "3.45 eV, 49% of their mean size (0.60 eV without RPBE)", "signs": "agree"}, "mean_of_all_copies_eV": {"rev-vdW-DF2": 4.83, "r²SCAN+rVV10": 5.38, "optB88-vdW": 4.87, "RPBE": 7.81}, "in_rev-vdW-DF2": {"copies_by_their_bonds": {"C to 1 Rh (×5)": 4}, "bonds_to_the_slab_Å": {"C–Rh": "2.09 to 2.31"}, "to_the_nearest_other_copy_Å": "3.17 to 3.27", "mean_bader_charge_e": -0.33, "work_function_eV": 3.58, "largest_move_of_a_slab_atom_Å": 0.26, "structure_Å": "C 10.22 5.20 4.59; C 10.46 5.81 3.20; C 10.10 4.86 2.08; C 8.64 4.62 1.94; C 8.41 3.16 1.98; C 9.72 2.52 2.06; C 10.73 3.53 2.09; C 2.00 8.47 4.67; C 2.62 7.91 3.37; C 2.16 8.69 2.14; C 0.68 8.77 1.97; C 0.31 10.20 1.99; C 1.53 10.98 2.04; C 2.65 10.09 2.09; C 4.93 3.06 4.64; C 5.11 2.25 3.35; C 4.73 3.07 2.12; C 3.26 3.27 1.99; C 3.00 4.72 1.98; C 4.29 5.40 2.00; C 5.33 4.41 2.02; C 6.70 7.92 4.76; C 7.04 7.18 3.45; C 7.05 8.15 2.29; C 5.79 8.85 1.98; C 6.09 10.29 1.90; C 7.56 10.45 1.98; C 8.12 9.10 2.16"}}], "denser_layers": "With 5 copies PET-MAD's relaxations left no such layer: two copies came within bonding distance (31 starts); a copy rose out of contact with the slab (1 start). DFT didn't try that count. So the last row is where the search ended, and a real layer may saturate before or after it.", "whether_the_methods_agree_on_further_copies": {"margin_eV": 0.05, "on_each_member's_sign": {"agree": 4, "disagree": 0}, "on_each_pair's_order": {"agree": 5, "disagree": 0, "too_close_to_tell": 1}}, "run_times": ["a search for a fragment's layers with the learned potential PET-MAD (176 atoms): 2,218 s on 16 vCPUs (AMD EPYC).", "anneals by molecular dynamics, and relaxations with a learned potential, and not DFT, 4 runs (96 to 144 atoms): 117 to 124 s each on one shared H100.", "relaxations with a learned potential, and not DFT, 4 runs (96 to 144 atoms): 1 to 2 s each on one shared H100.", "rev-vdW-DF2 relaxation of a slab in our DFT code, 19 runs (80 to 144 atoms): 67 to 975 s each on 16 vCPUs (AMD EPYC, Intel Xeon).", "rev-vdW-DF2 single point on a slab in our DFT code, with a search for lower electronic states, 6 runs (80 to 144 atoms): 27 to 1,051 s each on 16 vCPUs (AMD EPYC, Intel Xeon).", "r²SCAN+rVV10 single point on a slab in our DFT code, with a search for lower electronic states, 5 runs (80 to 144 atoms): 194 to 488 s each on 16 vCPUs (AMD EPYC, Intel Xeon).", "optB88-vdW single point on a slab in our DFT code, with a search for lower electronic states, 5 runs (80 to 144 atoms): 53 to 236 s each on 16 vCPUs (AMD EPYC, Intel Xeon).", "RPBE single point on a slab in our DFT code, with a search for lower electronic states, 5 runs (80 to 144 atoms): 56 to 91 s each on 16 vCPUs (AMD EPYC, Intel Xeon)."]}